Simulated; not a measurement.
{"formula": "V2FeRu", "space_group": "P4/mmm", "property": "optical response and colour of a metal", "method": {"name": "r²SCAN", "program": "dft", "known_error": "In our tests on 21 metals, its reflectance near 633 nm missed the measured one by 4 percentage points in the median, but by 19 to 28 in copper, TiN and AuAl₂, and in an earlier test by 38 in VN."}, "notes": ["The spectrum is that of independent particles, without local fields or spin–orbit coupling. The free electrons' damping isn't calculated, but taken as 0.1 eV. The transitions between bands are smeared by 0.1 eV, and their lifetimes, which would smooth peaks and dips, are left out.", "A reflectance is a flat surface's at normal incidence, and the colour is that of its mirror reflection in daylight. They and ε are means over polarisations. The film is free-standing and has that mean ε, and the sunlight is AM1.5G. The sphere is far smaller than the wavelength, and a value for a range is a mean over photon energy.", "These are the figures of the magnetic order that is given, and can change much with that order. The plasma energy and colour can be far off if the moments are false.", "The lowest plasmon is taken as the first energy at which ε₁ rises through zero with an ε₂ under 2, or under 5 if that zero is sharp. The strongest peak of energy loss can lie far higher. Over 8 eV ε₁ often grazes zero, so the plasmon can be many eV wide, and another zero could have counted. Its energy hasn't been tested against measurement.", "The remaining notes are on the crystal's structure and ground state.", "r²SCAN puts the magnetic metals Cr, Fe and Co too low in energy beside many of their compounds, so one that has been made can seem unstable, most of all where that element is among its competing phases.", "A non-collinear magnetic order, of which none was calculated, may be lower.", "r²SCAN can give a metal moments that are too large, or that the real one lacks, and can choose the wrong order."], "structure": {"cell": {"a": 2.949, "c": 5.888}, "sites": [["V", "2g", 0, 0, 0.2404], ["Fe", "1c", 0.5, 0.5, 0], ["Ru", "1d", 0.5, 0.5, 0.5]], "relaxed_in": "r²SCAN", "starting_structure": "a calculated one from the Alexandria database"}, "values": {"unscreened_plasma_energy_of_free_electrons_eV": 4.46, "least_unscreened_plasma_energy_over_polarisations_eV": 4.26, "polarisation_of_plasmon_and_onset": "none, as they are those of the mean ε", "lowest_plasmon_eV": 12.68, "interband_onset_eV": null, "reflectance_percent": {"450 nm": 62, "550 nm": 56, "633 nm": 55, "650 nm": 55}, "permittivity_at_633_nm": {"ε1": 10, "ε2": 29}, "interband_ε2": {"0.5 eV": 65, "0.75 eV": 88, "1 eV": 43, "1.25 eV": 30, "1.5 eV": 26, "2 eV": 28, "3 eV": 32, "5 eV": 11}, "colour_CIELAB": {"L*": 80, "a*": 1, "b*": -5, "C*": 5}, "sunlight_absorbed_by_an_opaque_piece_percent": 39, "daylight_through_a_10_nm_film_percent": 14, "width_of_hyperbolic_range_eV": 0.0, "absorption_of_a_small_sphere_in_water_um2_per_um3": {"400 to 700 nm": 7.3, "700 to 1350 nm": 4.4}, "mean_interband_ε2_from_800_to_2500_nm": 50}, "ground_state": {"method": "r²SCAN", "program": "dft", "energy_above_hull_meV_per_atom": 96, "magnetic_order": "ferrimagnetic"}, "notes_on_the_results": {"notes": ["The free electrons' plasma energy is 4.46 eV (4.6 across c and 4.3 along c). The mean ε₁ first rises through zero at 0.59 eV, but with an ε₂ of 83 that is too damped to count as a plasmon. The lowest zero that is sharp, or has little loss, is the plasmon at 12.68 eV.", "Up to 8 eV, the mean ε₂ of the transitions between bands has a local peak of 37 at 2.7 eV. It is already over 1 at 0.3 eV, the lowest energy that is looked at, so no onset is given. A clear window, in which it stays under 1 just above the plasmon, is looked for only where the plasmon lies under 5 eV.", "The absorption of a small sphere of it in water has no strong, clear peak between 0.5 and 5 eV, but rises to 37 μm² per μm³ by 5 eV. The sphere's plasmon needs ε₁ near −3.5 and a small ε₂.", "From 0.52 eV to 0.73 eV, ε₁ is negative for one polarisation and positive for another, and that is the widest of several such stretches. But to count as hyperbolic it has to be larger in size than ε₂ in both, and no such range is 0.05 eV wide. Within that stretch it comes nearest at 0.57 eV, where ε is −9.9 + 80i across c and 9.5 + 85i along c."]}, "run_times": {"this_property": ["r²SCAN single point with independent-particle optics (4 atoms, 4,096 k-points, 68 bands, k·p interpolation between the k-points, spin-polarised): 2.6 min on 4 vCPUs (AMD EPYC)."]}}